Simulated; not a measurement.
{"formula": "BiVO4", "space_group": "I4_1/amd", "property": "point defect", "of": {"defect": "O vacancy"}, "method": {"name": "r²SCAN supercell at one k-point, searched from several starting structures in PBEsol, corrected for its size, and set against HSE06's band edges", "program": "VASP 6.6.1, with our DFT code for the band edges and the permittivity, and pydefect 0.10.1 for the correction", "known_error": "Seven anion vacancies' levels were 0.6 eV from measured ones on average; formation energies were 0.5 eV off for Schottky and Frenkel pairs, nearly all in halides, and a like calculation of neutral oxygen vacancies was 0.8 eV off."}, "notes": ["Charges from +2 to 0 were calculated, in a supercell of 48 atoms whose images lie 9.7 Å apart. There, at one mean-value k-point, away from Γ, VASP relaxed six defect structures with PBEsol, and then, with r²SCAN, the best at each charge that the defect held. A relaxation stops, often at its first step in the second functional, once it is predicted to gain under 4 meV more in the first or 8 meV in the second, and that gain is counted. One that runs out of steps may have up to 50 meV left. The size correction (after Kumagai and Oba) uses a static permittivity of 49 to 52 by axis.", "Only the nearest neighbours are listed, so longer bonds may be left out. In such a compound of Bi and V, HSE06's gap may be too wide as well as too narrow, and the levels' depths err with it. The edges' error also passes into the formation energies of charged states, and of those with a shallow or localised carrier.", "The remaining notes are on the crystal's structure and ground state.", "With spin–orbit coupling a gap in r²SCAN is usually too narrow, so it needn't be nearer the real one than the gap without."], "caution": "Some of these results are doubtful; see the notes after them.", "values": {"host_band_gap_eV": 3.74, "stable_charges": [2, 1, 0], "further_charges_may_be_stable": true, "transition_levels": [{"charges": "+2/+1", "above_valence_band_eV": 2.69, "below_conduction_band_eV": 1.06}, {"charges": "+1/0", "above_valence_band_eV": 3.11, "below_conduction_band_eV": 0.63}], "formation_energy_with_fermi_level_at_valence_band_top_eV": {"+2": -3.25, "+1": -0.57, "0": 2.55}, "formation_energy_with_fermi_level_in_mid_gap_eV": 0.49, "growth_for_these_energies": {"favours_the_defect": "most", "chemical_potentials_from_elements_at_0_K_eV": {"O": -2.37}, "in_equilibrium_with": ["elemental Bi", "solid V₅O₉"]}, "opposite_growth": {"chemical_potentials_from_elements_at_0_K_eV": {"O": -1.1}, "in_equilibrium_with": ["O₂ gas at 1000 K and 1 bar"], "adds_to_formation_energy_eV": 1.27}, "unpaired_electrons": {"+2": 0, "+1": 1, "0": 0}, "capture_of_a_carrier": {"charge_before": 1, "captures": "hole", "zero_phonon_line_eV": 2.68, "relaxation_energy_eV": 1.1, "mean_phonon_energy_meV": 67, "huang_rhys_factor": 16.5, "classical_barrier_to_nonradiative_capture_eV": 0.57, "emission_peak_if_radiative_eV": 1.58, "emission_width_at_300_K_eV": 0.69}}, "structure": {"origin_choice": 2, "cell": {"a": 7.303, "c": 6.441}, "sites": [["Bi", "4a", 0, 0.75, 0.125], ["V", "4b", 0, 0.25, 0.375], ["O", "16h", 0, 0.0689, 0.2059]], "relaxed_in": "r²SCAN", "starting_structure": "a measured one from the Crystallography Open Database"}, "ground_state": {"method": "r²SCAN", "program": "our DFT code", "energy_above_hull_meV_per_atom": 0, "magnetic_order": "none"}, "notes_on_the_results": {"notes": ["Aligned by the mean electrostatic potential, HSE06's valence-band top lies 0.46 eV below r²SCAN's, and its conduction-band bottom 0.42 eV above r²SCAN's, whose gap is 2.87 eV with the supercell's settings. These values leave out spin–orbit coupling, which narrows the ground state's gap by 0.20 eV. Unless it is said below, a deep level stays put while those edges move, so its depth changes by that edge's shift.", "At a charge of +2, one O atom nearby moves 2.4 Å, into the empty site (so that the vacancy is then on that atom's site), and then has 1 V at 1.68 Å. At a charge of +1, with one unpaired electron and 80% of the atoms' spin on one V, one O atom nearby moves 2.6 Å, into the empty site (so that the vacancy is then on that atom's site), and then has 1 V at 1.72 Å. At a charge of 0, its nearest V (at first 1.71 Å away) moves about 0.05 Å outwards.", "At a charge of +1 the defect can capture a hole from the valence-band top, which frees 2.68 eV. The atoms then move, by 3.3 amu^½ Å in mass-weighted distance, and give 1.10 eV to phonons, so the emission peaks at 1.58 eV. Of that relaxation, 0.33 eV is the correction for the cell's size, mostly for the ions' polarisation beyond it. The motion and its forces are only those within the cell. By the forces that set off that motion, the phonons' mean energy is 67 meV, and so the Huang–Rhys factor is 16. That makes the band 0.64 eV wide at half its height in the cold, and 0.69 eV at 300 K. The two states' parabolas cross 0.57 eV up, which is the classical barrier to capture without light. Any error in HSE06's gap passes into these energies. Stiff modes rule the phonons' mean energy, so the Huang–Rhys factor is a lower bound. In our tests in GaN, this method's emission peaks were 0.15 to 0.9 eV too low.", "No run was made at a negative charge, since the search stops where PBEsol shows no level of the defect's own for more electrons, so such a state isn't ruled out.", "O₂ is taken as no richer than at 1000 K and 1 bar, and all else is at 0 K. With the Fermi level less than 1.63 eV above the valence-band top its energy is below zero, so it would form until it had pushed the Fermi level back.", "Another form of this crystal is 1 meV per atom lower, so this one may be unstable to a distortion that this supercell can't hold.", "The remaining notes are on the crystal's structure and ground state.", "Without spin–orbit coupling, a wide gap in r²SCAN of an oxide of Bi is typically within about 10% of the measured edge of absorption."]}, "run_times": {"this_property": ["Our DFT code, r²SCAN single point (12 atoms, 4×4×4 k-mesh): 8 s on 4 vCPUs (AMD EPYC).", "Our DFT code, HSE06 single point with band energies (12 atoms, 4×4×4 k-mesh, bands at 3 k-points): 38 s on 16 vCPUs (AMD EPYC).", "Our DFT code, r²SCAN single point with band energies (12 atoms, 5×5×5 k-mesh, bands at 4 k-points): 7 s on 4 vCPUs (AMD EPYC).", "Our DFT code, r²SCAN DFPT Γ-point phonons, permittivity and Born charges with their ground state (12 atoms, 5×5×5 k-mesh, further k-points of its own for the field's response): 34 s on 16 vCPUs (AMD EPYC).", "pydefect, finite-size charge corrections, 8 runs: 2 to 3 s each on 4 vCPUs, summing to 18 s.", "Its runs, timed or not, include those on the perfect crystal, and any on an element, but not those behind its hull of competing phases."]}}